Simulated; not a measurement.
{"formula": "Mg8NiGa2", "space_group": "C2/m", "property": "orbital make-up of the electronic states", "method": {"name": "r²SCAN, with Löwdin's projections of the states", "program": "our DFT code", "known_error": "In our tests on 61 crystals, our DFT code and VASP agreed within 0.05 eV on a centre and 1 point on a share nine times in ten, but another choice of orbitals often changes a share by 10 to 60% of itself, and typically moves a centre by 0.1 eV, or by 0.3 for an early metal's d and 0.7 for a metal's p."}, "notes": ["Our DFT code projects the states on free atoms' orbitals, made orthogonal by Löwdin's method, and our own script averages over energy, so counts and shares are approximate.", "A shell's centre is the mean energy of the middle 80% of its filled states, over all its element's atoms, and its marks are the means around their 10% and 90% points. Its count includes its share of the bonds, so a formally empty shell has one too.", "Energies are from the Fermi level, and states are counted down to −12 eV, or −17 for Ga 4s and Ga 4p. A shell may have gaps between its marks, so its centre is a mean and needn't be a level. Weight in a distant band can pull a mark far out, and the centre too.", "Densities of states are of both spins, and are converged to about 5%, except beside narrow peaks and in dips. Those at the Fermi level are averaged over about 0.1 eV, so beside a steep edge they take in its tail."], "caution": "Some of these results are doubtful; see the notes after them.", "structure": {"cell": {"a": 15.396, "b": 4.572, "c": 6.577, "beta": 113.43}, "sites": [["Mg", "4i", 0.0993, 0, 0.4243], ["Mg", "4i", 0.1566, 0, 0.9289], ["Mg", "4i", 0.3112, 0, 0.7379], ["Mg", "4i", 0.4808, 0, 0.2074], ["Ni", "2a", 0, 0, 0], ["Ga", "4i", 0.3211, 0, 0.3213]], "relaxed_in": "r²SCAN", "starting_structure": "a calculated one from the Alexandria database"}, "values": {"filled_shells": {"Ni 3d": {"electrons_per_atom": 9.2, "centre_eV": -1.6, "lower_mark_eV": -2.2, "upper_mark_eV": -1.0}, "Ga 4s": {"electrons_per_atom": 1.7, "centre_eV": -6.41, "lower_mark_eV": -8.2, "upper_mark_eV": -2.5}, "Ga 4p": {"electrons_per_atom": 3.9, "centre_eV": -2.44, "lower_mark_eV": -4.8, "upper_mark_eV": -0.5}}, "states_at_the_fermi_level_per_eV_per_atom": 0.32, "mean_states_per_eV_per_atom_in_ranges_from_the_fermi_level": {"−1.5 to 0 eV": 0.52, "−0.3 to 0 eV": 0.32, "0 to 0.3 eV": 0.31, "0 to 1.5 eV": 0.33}, "shares_at_the_fermi_level_percent": {"Ga 4p": 34, "Ni 3d": 9, "Ga 4s": 3, "the rest": 55}, "states_at_the_fermi_level_per_eV_per_atom_of_its_element": {"Ni 3d": 0.31, "Ga 4s": 0.045, "Ga 4p": 0.6}}, "ground_state": {"method": "r²SCAN", "program": "our DFT code", "energy_above_hull_meV_per_atom": 58, "magnetic_order": "none"}, "notes_on_the_results": {"notes": ["Within 1.5 eV of the Fermi level the density of states, per eV and atom and averaged over about 0.1 eV, is highest (1.21) at the lower end of that range. Within 1.5 eV of the Fermi level it is lowest (0.30) at +0.10 eV.", "The rest of the states lies in shells that aren't named, such as most elements' outer s, or in no orbital, as between the atoms. At the Fermi level it is so large that the named shells are a poor description. Most metals' empty p shells aren't projected on, so their neighbours' counts and shares take in part of that weight."]}, "run_times": {"this_property": ["Our DFT code, r²SCAN single point with density of states (11 atoms, 384 k-points, 2,475-point k-mesh for the density of states): 57 s on 16 vCPUs (AMD EPYC)."]}}